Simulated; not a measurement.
{"material": "amorphous As₁₄Te₈₆", "family": "selector and phase-change alloys", "design": {"base": "Te", "second": "As", "second_percent": 14, "third": null, "third_percent": 0, "fourth": null, "fourth_percent": 0}, "nominal_atomic_percent": {"As": 14.0, "Te": 86.0}, "method": "One cell of this glass. A learned potential (a NEP) made a melt of about 100 atoms at 1400 K. The DFT code then cooled it on r²SCAN+rVV10's own forces, from 1200 to 300 K at 14 K/ps under 0.3 GPa, at Γ, with large-core PAW datasets, a cutoff of 300 eV, a smearing of 0.15 eV, steps of 12 fs and a loose convergence of the electrons. It then relaxed the atoms and the volume at 0 K, with its usual datasets. One cell's values scatter about the glass's. The load was chosen to bring six trial glasses near their measured densities when a learned potential cooled them. So fast a quench leaves more disorder than a real glass has, and the composition may really crystallise or unmix. The DFT code calculated the cells in r²SCAN+rVV10 at Γ, without spin. A cell counts as relaxed if no force is over 0.15 eV/Å. A learned potential proposes how the ions follow a strain or a field, and directions in which it slides are pinned. That can leave one cell's modulus a fifth too high. The moduli are Voigt's averages, an upper bound. Neighbours are counted within 0.4 Å of the sum of their covalent radii but not across four-membered rings, and their means are over the atoms. The mean bond length averages each kind of bond's median. The formation energy is from the elements' crystals, in the same build and at the same cutoff but on their own k-meshes, with no correction. The electrons' responses are plain r²SCAN's. ε∞ and the Born charges are by perturbation theory, on a shifted 2×2×2 mesh. The spectrum is the DFT code's, of independent electrons on a 2×2×2 mesh, with the empty bands raised by HSE06's shift. Tauc's line is fitted where α is 100,000 to 400,000 per cm. The index is at 1550 nm, from that spectrum alone. The index leaves out the defects' absorption, below the Tauc gap or under 0.25 eV in r²SCAN. From that cut up to the foot of the range of Tauc's fit, or to 0.2 eV above the cut if that is higher, ε₂ is capped by a curve of Tauc's form, (1 − cut/E)², which is scaled to meet the spectrum there, so that ε₂ falls to zero with no step. That shape is a choice. The cut, and the share of ε₂ that the cap keeps, are the whole glass's. A nearly gapless cell's index can be a fifth from the others'. In plain r²SCAN this cell's gap is 0.78 eV at Γ, but 0.58 eV on the spectrum's mesh, so a gap at Γ overstates its band gap.", "check_against_measurements": "None of these values has been checked against measurements.", "atoms_in_the_cell": {"As": 14, "Te": 86}, "density_g_per_cm3": 5.489, "youngs_modulus_gpa": null, "mean_coordination": 2.2, "mean_bond_length_angstrom": 2.742, "formation_energy_ev_per_atom": 0.12, "static_dielectric_constant": 25.475, "refractive_index": 4.3, "tauc_gap_ev": 0.767, "bulk_modulus_gpa": null, "shear_modulus_gpa": null, "electronic_dielectric_constant": 16.188, "hse06_gap_between_levels_at_gamma_ev": 1.113, "failures": [], "structure_relaxed_by_dft": {"cubic_cell_side_angstrom": 15.378, "positions_angstrom": {"As": [[9.33, 12.336, 5.111], [6.383, 10.042, 4.438], [2.474, 14.506, 8.88], [12.156, 1.205, 12.692], [4.865, 3.597, 14.097], [7.706, 8.089, 1.544], [5.135, 3.439, 11.604], [7.126, 6.003, 7.065], [5.174, 1.691, 3.268], [3.261, 5.386, 8.392], [2.533, 2.732, 13.892], [1.047, 3.033, 4.593], [1.257, 13.774, 6.782], [0.489, 6.361, 6.413]], "Te": [[14.124, 8.668, 12.382], [11.662, 5.657, 3.041], [0.282, 11.071, 4.553], [12.359, 4.902, 9.964], [2.76, 0.961, 2.444], [12.351, 8.502, 7.757], [0.575, 11.291, 7.31], [1.814, 12.354, 1.773], [4.241, 11.241, 5.36], [6.366, 0.159, 11.824], [13.158, 2.765, 0.035], [7.716, 11.979, 2.725], [3.824, 7.369, 1.123], [14.155, 15.122, 1.331], [12.083, 9.894, 13.787], [2.306, 11.318, 11.609], [6.077, 9.15, 12.11], [9.676, 13.329, 11.172], [13.785, 0.961, 5.084], [9.427, 10.114, 1.61], [6.61, 14.528, 5.549], [10.512, 1.328, 5.622], [9.188, 6.668, 15.236], [12.041, 8.109, 0.565], [13.819, 3.891, 2.439], [5.722, 11.884, 12.065], [0.307, 7.271, 8.882], [8.654, 15.341, 1.997], [4.031, 7.909, 8.142], [11.645, 7.565, 10.268], [15.207, 14.648, 14.201], [14.81, 3.96, 6.453], [5.709, 7.379, 5.2], [10.613, 4.748, 6.06], [6.73, 1.71, 1.11], [3.854, 11.687, 9.374], [7.724, 1.681, 5.752], [2.678, 1.345, 5.859], [12.589, 12.873, 1.635], [14.977, 11.616, 10.77], [14.324, 9.58, 1.649], [12.813, 14.055, 12.877], [8.966, 3.704, 13.507], [12.474, 1.459, 10.015], [10.141, 7.518, 6.311], [9.57, 12.838, 13.937], [5.415, 4.107, 7.637], [11.349, 10.7, 4.769], [15.103, 5.159, 10.592], [2.447, 8.58, 12.085], [8.836, 9.182, 12.313], [9.731, 4.374, 1.464], [3.524, 11.715, 15.084], [3.557, 13.628, 3.436], [13.684, 4.758, 13.509], [7.46, 4.725, 11.431], [1.8, 1.768, 8.462], [10.09, 13.436, 7.978], [0.556, 5.826, 14.747], [7.982, 6.563, 3.669], [6.307, 0.824, 9.169], [9.607, 10.696, 10.148], [0.292, 7.423, 2.859], [6.607, 7.679, 9.037], [4.926, 4.254, 3.0], [9.406, 4.337, 8.632], [2.745, 5.136, 4.551], [9.905, 1.601, 9.102], [9.61, 0.981, 13.194], [7.9, 10.641, 6.522], [3.389, 5.386, 11.042], [5.184, 9.768, 0.808], [12.874, 12.979, 4.522], [10.772, 1.547, 2.82], [4.698, 6.251, 14.06], [0.426, 14.322, 10.588], [13.89, 7.549, 5.075], [2.411, 9.231, 4.192], [12.788, 12.826, 7.729], [1.669, 3.717, 0.771], [6.77, 13.587, 8.167], [3.619, 14.959, 12.002], [0.79, 9.345, 14.285], [3.285, 0.318, 14.679], [6.86, 12.76, 14.546], [14.42, 15.213, 7.525]]}}, "notes_on_the_results": {"why_null": "Values of youngs_modulus_gpa, bulk_modulus_gpa and shear_modulus_gpa that aren't known to be sound are left out."}, "run_times": ["melt and quench on a learned NEP in LAMMPS, and an anneal on PET-MAD-S 1.6, of which only 4 hot melts are used here, 6 runs (100 atoms): 913 to 1,168 s each on 4 vCPUs (AMD EPYC).", "r²SCAN+rVV10 dynamics in the DFT code, for one of a quench's four stages, 16 runs (100 atoms): 2,029 to 7,372 s each on 16 vCPUs (AMD EPYC, Intel Xeon).", "r²SCAN+rVV10 relaxation, 4 runs (100 atoms): 326 to 772 s each on 8 vCPUs (AMD EPYC, Intel Xeon).", "r²SCAN+rVV10 elastic constants in the DFT code, with the ions' moves proposed by the learned potential PET-MAD-S 1.6, 4 runs (100 atoms): 251 to 743 s each on 16 vCPUs (AMD EPYC, Intel Xeon).", "r²SCAN optical spectrum and HSE06 levels in the DFT code, 4 runs (100 atoms): 191 to 343 s each on 16 vCPUs (AMD EPYC, Intel Xeon).", "r²SCAN response to a field in the DFT code, 3 runs (100 atoms): 546 to 3,502 s each on 16 vCPUs (AMD EPYC, Intel Xeon).", "r²SCAN+rVV10 force constants in the DFT code, along moves proposed by the learned potential PET-MAD-S 1.6, 3 runs (100 atoms): 147 to 255 s each on 16 vCPUs (AMD EPYC)."]}